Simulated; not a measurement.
{"formula": "YAu3", "space_group": "P6_3/mmc", "property": "relaxed structure and formation energy", "method": {"name": "r²SCAN", "program": "dft", "known_error": "On alloys and other crystals with few anions or none in our tests, it missed measured formation enthalpies by 0.05 eV per atom and volumes by 1.5% on average. Its competing phases and elements may have used any of our builds. Put on one zero, their energies agreed within 0.13 meV per atom in nine of ten, but about one magnetic run in fifty ended in another state."}, "notes": ["A learned potential took the relaxation's first steps, and DFT finished it. No distortion of lower symmetry was looked for, except any that an order of spins or orbitals brings, so the crystal may be unstable against one.", "The values with spin–orbit coupling rest on a further run, with no atom moved. All the others leave it out.", "The hull is built from a list of measured and predicted phases of these elements, in the same method. Most of those were relaxed by a learned potential and then loosely by DFT, which in a few left the potential's cell as it was.", "In our tests the cohesive energies of 22 transition metals missed by 0.4 eV per atom on average, and a compound carries its elements' errors in proportion.", "The states at the Fermi level are averaged over about 0.1 eV.", "The formation energy is relative to hcp Y (ferromagnetic in r²SCAN, unlike the real metal; the moments lower that metal by about 40 meV per Y atom) and fcc Au."], "values": {"formation_energy_eV_per_atom": -0.723, "energy_above_hull_meV_per_atom": 36, "cohesive_energy_eV_per_atom": 4.32, "band_gap_eV": 0.0, "states_at_fermi_level_per_eV_per_atom": 0.36, "unenhanced_sommerfeld_coefficient_mJ_per_K2_per_mol_of_atoms": 0.86, "density_g_per_cm3": 14.07, "volume_Å3_per_atom": 20.06, "magnetic_order": "none", "formation_energy_with_spin_orbit_eV_per_atom": -0.725, "band_gap_with_spin_orbit_eV": 0.0, "states_at_fermi_level_with_spin_orbit_per_eV_per_atom": 0.37, "dimensions_of_bonding": 3, "is_polar": false, "nearest_neighbours_Å": {"Au–Au": 2.95, "Y–Au": 3.04}, "neighbours": {"Y": "12 Au (6 at 3.04 and 6 at 3.11 Å) [anticuboctahedron]", "Au": "8 Au (4 at 2.95, 2 at 2.98 and 2 at 3.24 Å) and 4 Y (2 at 3.04 and 2 at 3.11 Å) [anticuboctahedron]"}, "lowest_mixture_of_other_formulas": [{"formula": "YAu4", "space_group": "I4/m", "share_of_atoms": 0.625, "formation_energy_eV_per_atom": -0.62, "structure_is_by_analogy": true}, {"formula": "YAu2", "space_group": "I4/mmm", "share_of_atoms": 0.375, "formation_energy_eV_per_atom": -0.919, "structure_is_from": "the Materials Project"}], "energy_above_that_mixture_meV_per_atom": 9}, "structure": {"cell": {"a": 6.227, "c": 4.779}, "sites": [["Y", "2c", "1/3", "2/3", 0.25], ["Au", "6h", 0.8402, 0.6804, 0.25]], "relaxed_in": "r²SCAN", "before_relaxation": {"source": "a calculated one from the Alexandria database", "space_group": "P6_3/mmc", "cell": {"a": 6.232, "c": 4.876}, "sites": [["Y", "2c", "1/3", "2/3", 0.25], ["Au", "6h", 0.8388, 0.6776, 0.25]]}}, "notes_on_the_results": {"notes": ["The crystal lies 36 meV per atom above another structure of this formula, one from the Materials Project in space group Pmmn. That structure has a formation energy of −0.759 eV per atom and 19.9 Å³ per atom, and is listed with 8 atoms in its primitive cell. On its own mesh of k-points, that structure's gap is zero in r²SCAN. The Materials Project or the COD lists a sample in that space group.", "No lower state came from starting with parallel or opposed spins."]}, "run_times": {"relaxation_and_ground_state": ["The learned potential PET-MAD, first guess at the structure, which DFT may not use (8 atoms): 12 s on 4 vCPUs (Intel Xeon).", "r²SCAN single point, 7 runs (8 atoms): from 10 s (288 k-points, light settings) to 35 s (288 k-points, spin-polarised, light settings) on 4 vCPUs (Intel Xeon), summing to 2.2 min.", "r²SCAN single point, 3 runs (16 atoms, 144 k-points, spin-polarised, light settings): 16 to 38 s each on 16 vCPUs (Intel Xeon), summing to 77 s.", "r²SCAN relaxation (8 atoms, 288 k-points, 6 steps): 28 s on 4 vCPUs (Intel Xeon).", "r²SCAN relaxation (8 atoms, 640 k-points, 6 steps): 14 s on 16 vCPUs (Intel Xeon).", "r²SCAN single point with band energies (8 atoms, 392 k-points, bands at 148 k-points): 25 s on 4 vCPUs (Intel Xeon).", "r²SCAN single point with density of states (8 atoms, 150 k-points, 1,200-point k-mesh for the density of states): 19 s on 4 vCPUs (Intel Xeon).", "r²SCAN+SOC single point with density of states (8 atoms, 150 k-points, 1,200-point k-mesh for the density of states): 10 s on 16 vCPUs (AMD EPYC).", "Together these used 41 vCPU-minutes."]}}